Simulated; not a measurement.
{"film": "amorphous SiOₓ with x = 1.75", "guest": "Nb", "charge": "0", "method": "Plane-wave PAW DFT in our DFT code, at Γ, in fixed periodic cells with one added atom of the guest. Many starts were proposed by a learned potential, and r²SCAN found every structure here, with a cutoff of 330 eV, coarse grids and a held total spin. Energies are single points at those structures, with a free spin and the program's search for lower electronic states, in r²SCAN, r²SCAN+rVV10 and PBEsol at 570 eV, and in HSE06 and DD-PBE0 at 510 eV. (The cutoffs are smooth, and the program's warnings quote their upper ends, 10% higher.) Another method may prefer another site, spin or path than r²SCAN's. DD-PBE0 is PBE0 with 1/ε∞ of exact exchange, here 0.43. A full shell with a wide gap was tested for a magnetic state only in r²SCAN. There is no spin–orbit coupling, and no thermal or zero-point term. A cell's highest filled and lowest empty Kohn–Sham levels are given where they lie at the guest, shifted for its images, which can put them outside the gap.", "cells": "The film is modelled by 5 periodic cells, with no surface, which were chosen from 12 for a low energy and a wide gap. Each was built from chosen groups, with no dangling bond, by Wooten, Winer and Weaire's bond switching on our own rough springs, at a chosen 2.2 g/cm³, so its chemistry is assumed, and a deposited film has more defects. The learned potential PET-MAD-S 1.6 then relaxed each, with or without a brief anneal, and kept whichever of 30 or more local disturbances lowered it, and r²SCAN+rVV10 relaxed it to zero stress. This record uses 2 of them.", "check_against_measurements": "This film and charge haven't been checked. In the method's main check, which it missed, singly charged ions' barriers in SiO₂ and As₂Se₃ were about a quarter too low. Six looser comparisons were from 56% too low to 31% too high, and four disputed or doubtful measurements were missed by factors of 2 to 9.", "known_errors": "Cells' barriers scatter by a median 21% of their mean. A missed chain leaves a barrier too high, and a missed site too low. Searched twice as hard from another seed, 11 barriers under 2.8 eV moved by a mean of 7% (37% at worst). Higher ones are usually too high: 11 moved by a mean of 12% (39% at worst), mostly downwards. The RPA, at r²SCAN's structures, differed from 113 full shells' barriers by a mean of 4%, and VASP's r²SCAN from 14 barriers by 1%. In cells four times as large, 9 barriers at charge +1 moved by a mean of 1.4%, and 3 other saddles weren't found again. Real films have rarer and deeper traps, and other defects, than a few small cells do.", "film_alone": {"atoms_in_a_cell": {"Si": 40, "O": 70}, "density_g_per_cm3": 2.28, "r²SCAN_permittivity_at_Γ_as_a_median_of_three_cells": {"static": 4.16, "optical": 2.35}, "gap_at_Γ_eV": {"r²SCAN": 4.88, "r²SCAN+rVV10": 4.83, "PBEsol": 4.38, "HSE06": 5.78, "DD-PBE0": 8.06}}, "definitions": "A cell's barrier is the highest top on the lowest chain of hops found that takes the guest from its lowest site to a site at least 10 Å away, and counts from the lowest site. The search, in r²SCAN, pulled the guest from the low sites in many directions, ran elastic bands between some of them, converged the saddles that mattered, and relaxed to both sides of each. The other methods were run only at the first site and r²SCAN's one or two highest tops, so they can miss their own highest. It's that atom's own barrier, with no field and no other defect. The charge is the whole cell's, and the barrier has no correction for its images. The film's strain energy is that of its atoms as they stand, with the guest taken away, over the untouched film. Its lasting change compares the last site with the first, each emptied and relaxed. Two of the film's atoms count as bonded up to 0.33 Å over their covalent radii's sum, unless both are Si, Ge, B or P and they share two or more N, O or C neighbours. A bond is listed as broken or made only if their distance also changes by over 0.5 Å, and a metal's contacts with metals, Si or Ge aren't listed.", "this_charge's_mean_energy_over_the_stablest_at_mid-gap_eV": {"r²SCAN": 0.0, "HSE06": 0.0}, "mean_barrier_eV": {"r²SCAN": 2.45, "r²SCAN+rVV10": 2.47, "PBEsol": 2.37, "HSE06": 2.46, "DD-PBE0": 2.67}, "methods_spread_percent_of_r²SCAN's": 12, "methods_agree_on_the_cells'_order": true, "rates": {"about": "log₁₀ of the rate a second of such a move, from each method's mean barrier, with an assumed prefactor of 10¹³ a second, no field, and the film and the charge unchanged. An error of 0.2 eV is 1.5 powers of ten at 400 °C.", "100 °C": {"r²SCAN": -20.1, "r²SCAN+rVV10": -20.4, "PBEsol": -19.0, "HSE06": -20.2, "DD-PBE0": -23.1, "r²SCAN's_slowest_and_fastest_cells": [-26.1, -14.2]}, "400 °C": {"r²SCAN": -5.3, "r²SCAN+rVV10": -5.5, "PBEsol": -4.7, "HSE06": -5.4, "DD-PBE0": -7.0, "r²SCAN's_slowest_and_fastest_cells": [-8.7, -2.1]}}, "by_cell": {"cell 1": {"search": "13 paths that a learned potential proposed, 387 pulls (95 of them drawing together atoms of the film that had lost a bond) and 16 bands met 207 sites and 63 converged saddles, in 15,461 force calls, of which the last 3,878 gained little or nothing.", "barrier_eV": {"r²SCAN": 2.01, "r²SCAN+rVV10": 2.03, "PBEsol": 1.91, "HSE06": 2.06, "DD-PBE0": 2.3}, "r²SCAN": {"lowest_site": {"film's_bonds_changed": {"broken": {"Si–O": 2}, "made": {"Si–O": 1}}, "neighbours_Å": "O 1.94, O 1.98, O 2.24, Si 2.47, O 2.53", "cell's_moment_μB": 1.0, "guest's_Hirshfeld_moment_μB": 0.81, "highest_filled_level": {"over_the_film's_valence_edge_eV": 2.39, "share_on_the_guest": 0.32}, "lowest_empty_level": {"over_the_film's_valence_edge_eV": 3.73, "share_on_the_guest": 0.55}, "film's_strain_energy_eV": 10.41, "atoms_within_3.6_Å_of_the_guest_xyz": "O 0.38 0.32 -1.87; O 1.00 -1.63 0.49; O -0.72 2.11 0.27; Si -2.25 -0.80 0.64; O -0.07 0.83 2.38; Si -2.09 1.51 -0.66; Si -0.17 2.37 1.78; O -3.11 0.78 0.81; Si 1.25 -3.15 0.08; Si -0.03 0.71 -3.38"}, "highest_top": {"distance_from_the_lowest_site_Å": 9.7, "film's_bonds_changed_since_then": {"broken": {"Si–O": 2, "Si–Si": 1}, "made": {"Si–O": 2, "Si–Si": 1}}, "neighbours_Å": "O 1.97, O 2.37, Si 2.43, Si 2.48, O 2.50, Si 2.53, O 2.67", "cell's_moment_μB": 1.0, "guest's_Hirshfeld_moment_μB": 0.8, "highest_filled_level": {"over_the_film's_valence_edge_eV": 1.49, "share_on_the_guest": 0.59}, "lowest_empty_level": {"over_the_film's_valence_edge_eV": 3.08, "share_on_the_guest": 0.69}, "film's_strain_energy_eV": 9.63, "atoms_within_3.6_Å_of_the_guest_xyz": "O 1.18 -1.29 0.90; O -1.21 -1.72 -1.09; Si -0.75 2.29 0.28; Si -1.50 -0.26 -1.96; O -1.94 1.23 0.99; Si 0.93 1.52 1.80; O 1.66 0.38 -2.06; Si 1.50 -2.86 0.80; O 0.04 2.94 1.60; O -0.59 -0.43 -3.33; O 0.61 0.89 3.29; O 2.53 1.80 1.71; Si 1.03 -0.40 -3.40"}, "hops": [{"top_eV": 1.96, "neighbours_at_the_top_Å": "O 1.78, O 2.29, O 2.36, O 2.37, Si 2.81", "next_site_eV": 0.35, "neighbours_there_Å": "O 1.69, O 2.42, Si 2.63, Si 2.65, O 2.82", "guest_moves_Å": 2.3, "film's_largest_move_Å": 2.3, "lesser_sites_passed": 4}, {"top_eV": 1.55, "neighbours_at_the_top_Å": "O 1.79, O 2.43, O 2.43, Si 2.60, O 2.80", "next_site_eV": 0.29, "neighbours_there_Å": "O 1.92, O 2.33, Si 2.54", "guest_moves_Å": 1.0, "film's_largest_move_Å": 2.0, "lesser_sites_passed": 1}, {"top_eV": 1.84, "neighbours_at_the_top_Å": "O 1.91, O 2.22, O 2.26, Si 2.52, O 2.54", "next_site_eV": 1.05, "neighbours_there_Å": "O 1.94, Si 2.34, O 2.41, O 2.56, Si 2.58, O 2.72", "guest_moves_Å": 3.6, "film's_largest_move_Å": 1.7, "lesser_sites_passed": 8}, {"top_eV": 1.85, "neighbours_at_the_top_Å": "O 2.20, O 2.27, Si 2.45, Si 2.50, O 2.73", "next_site_eV": 1.0, "neighbours_there_Å": "O 1.92, O 2.34, O 2.40, Si 2.44, Si 2.50, Si 2.58", "guest_moves_Å": 3.7, "film's_largest_move_Å": 1.8, "lesser_sites_passed": 7}, {"top_eV": 1.91, "top_is": "the highest point of a pull or a band, as no saddle converged", "neighbours_at_the_top_Å": "O 2.13, O 2.16, Si 2.37, Si 2.48, Si 2.51, O 2.71", "next_site_eV": 1.05, "neighbours_there_Å": "O 1.98, O 2.20, Si 2.39, O 2.39, Si 2.48, Si 2.57, O 2.85", "guest_moves_Å": 0.3, "film's_largest_move_Å": 0.5}, {"top_eV": 2.01, "neighbours_at_the_top_Å": "O 1.97, O 2.37, Si 2.43, Si 2.48, O 2.50, Si 2.53, O 2.67", "next_site_eV": 0.98, "neighbours_there_Å": "O 1.89, O 2.26, Si 2.54, Si 2.55, Si 2.56", "guest_moves_Å": 1.9, "film's_largest_move_Å": 1.0}], "film's_bonds_changed_at_the_end": {"broken": {"Si–O": 2, "Si–Si": 1}, "made": {"Si–O": 2, "Si–Si": 1}}, "lasting_change_in_the_film_eV": -2.54}}, "cell 2": {"search": "10 paths that a learned potential proposed, 334 pulls (51 of them drawing together atoms of the film that had lost a bond) and 13 bands met 206 sites and 32 converged saddles, in 13,180 force calls, of which the last 7,444 gained little or nothing.", "barrier_eV": {"r²SCAN": 2.89, "r²SCAN+rVV10": 2.91, "PBEsol": 2.83, "HSE06": 2.86, "DD-PBE0": 3.04}, "r²SCAN": {"lowest_site": {"film's_bonds_changed": {"broken": {"Si–O": 1}}, "neighbours_Å": "O 1.96, O 2.44, O 2.52, Si 2.54", "cell's_moment_μB": 3.0, "guest's_Hirshfeld_moment_μB": 2.4, "highest_filled_level": {"over_the_film's_valence_edge_eV": 2.58, "share_on_the_guest": 0.64}, "lowest_empty_level": {"over_the_film's_valence_edge_eV": 4.11, "share_on_the_guest": 0.66}, "film's_strain_energy_eV": 5.0, "atoms_within_3.6_Å_of_the_guest_xyz": "O -0.34 -0.06 -1.93; O -1.20 0.21 2.11; O 1.55 -1.15 1.63; Si -1.15 2.26 -0.09; Si -2.38 1.21 1.47; O -1.21 -2.88 -1.00; Si 0.53 -2.15 2.53; O -0.16 -3.11 1.44; O -3.36 0.16 0.68; Si -1.17 -0.23 -3.29"}, "highest_top": {"distance_from_the_lowest_site_Å": 7.3, "film's_bonds_changed_since_then": {"made": {"Si–O": 1}}, "neighbours_Å": "O 2.21, O 2.43, Si 2.58, O 2.84", "cell's_moment_μB": 3.0, "guest's_Hirshfeld_moment_μB": 2.73, "highest_filled_level": {"over_the_film's_valence_edge_eV": 2.92, "share_on_the_guest": 0.77}, "lowest_empty_level": {"over_the_film's_valence_edge_eV": 4.14, "share_on_the_guest": 0.79}, "film's_strain_energy_eV": 2.1, "atoms_within_3.6_Å_of_the_guest_xyz": "O -0.34 -1.00 -1.94; O 1.38 1.81 0.87; Si 0.72 -2.19 -1.16; O 2.73 -0.46 0.66; O -0.25 -2.92 0.01; Si 2.35 0.70 1.68; Si -0.88 -0.03 -3.10; O 1.51 -0.01 2.86; O -0.20 1.44 -2.89; O 2.41 -2.26 -1.21"}, "hops": [{"top_eV": 0.39, "neighbours_at_the_top_Å": "O 1.90, Si 2.53, O 2.80, O 2.84", "next_site_eV": 0.02, "neighbours_there_Å": "O 1.94, O 2.28, Si 2.52", "guest_moves_Å": 1.7, "film's_largest_move_Å": 0.5, "lesser_sites_passed": 1}, {"top_eV": 2.19, "neighbours_at_the_top_Å": "O 2.31, O 2.36", "next_site_eV": 1.66, "neighbours_there_Å": "O 1.96, O 2.34, O 2.47, Si 2.56", "guest_moves_Å": 4.3, "film's_largest_move_Å": 1.1, "lesser_sites_passed": 2}, {"top_eV": 2.89, "neighbours_at_the_top_Å": "O 2.21, O 2.43, Si 2.58, O 2.84", "next_site_eV": 2.04, "neighbours_there_Å": "O 2.02, O 2.35, O 2.50, Si 2.56, O 2.76", "guest_moves_Å": 2.2, "film's_largest_move_Å": 1.4, "lesser_sites_passed": 1}, {"top_eV": 2.49, "neighbours_at_the_top_Å": "O 2.29, O 2.37, O 2.37, O 2.39, O 2.78", "next_site_eV": 1.31, "neighbours_there_Å": "O 2.01, O 2.36, Si 2.47, O 2.48", "guest_moves_Å": 2.1, "film's_largest_move_Å": 1.0, "lesser_sites_passed": 1}, {"top_eV": 1.6, "neighbours_at_the_top_Å": "O 1.97, Si 2.52, O 2.52, O 2.59, O 2.72", "next_site_eV": 1.42, "neighbours_there_Å": "O 1.97, O 2.39, O 2.45, O 2.46, Si 2.56", "guest_moves_Å": 0.9, "film's_largest_move_Å": 0.3}, {"top_eV": 1.64, "neighbours_at_the_top_Å": "O 1.96, O 2.47, Si 2.49, O 2.53, O 2.74, O 2.84", "next_site_eV": 1.34, "neighbours_there_Å": "O 1.97, O 2.37, O 2.45, Si 2.46, O 2.60", "guest_moves_Å": 0.6, "film's_largest_move_Å": 0.6}], "film's_bonds_changed_at_the_end": {"broken": {"Si–O": 1}, "made": {"Si–O": 1}}, "lasting_change_in_the_film_eV": 0.0}}}, "run_times": ["further relaxations at one charge, in r²SCAN at the searches' cutoff, in our DFT code, 2 runs (111 atoms): 191 to 198 s each on one H100.", "a stretch of the search for hops, in r²SCAN at the searches' cutoff, in our DFT code, 4 runs (111 atoms): 908 to 2,789 s each on one H100.", "searches for saddles and their ends with a learned potential, and not DFT, 4 runs (111 atoms): 541 to 641 s each on one shared H100.", "saddles from proposed paths, in r²SCAN at the searches' cutoff, in our DFT code, 2 runs (111 atoms): 652 to 958 s each on one H100.", "single points in r²SCAN, with the search for lower states, in our DFT code, 7 runs (110 to 111 atoms): 81 to 1,592 s each on 8 vCPUs (AMD EPYC 9755).", "single points in r²SCAN, then r²SCAN+rVV10, then PBEsol, with the search for lower states, in our DFT code, 5 runs (111 atoms): 203 to 517 s each on 8 vCPUs (AMD EPYC 9755).", "single points in HSE06, then DD-PBE0, with the search for lower states, in our DFT code, 5 runs (111 atoms): 36 to 43 s each on one H100.", "relaxations of the film with the guest taken out, in r²SCAN at the searches' cutoff, in our DFT code, 2 runs (110 atoms): 315 to 359 s each on 4 vCPUs (AMD EPYC 9755).", "bands that could complete a lower chain, in r²SCAN at the searches' cutoff, in our DFT code (111 atoms): 224 s on one H100."]}